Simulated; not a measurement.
{"formula": "RhPdAl4", "space_group": "C2/m", "property": "electric field gradients and quadrupole couplings", "method": {"name": "r²SCAN", "program": "our DFT code", "known_error": "In our tests on 74 crystals, 83 quadrupole couplings of various elements lay typically 10% from the measured ones, and within 25% four times in five, though small ones can be far off."}, "notes": ["The gradients are for atoms at rest. Vzz is the tensor's principal value of largest size. A coupling is the size of eQVzz/h, for the isotope's tabulated quadrupole moment Q (Stone, IAEA, INDC(NDS)-0833, 2021). A site's number counts its element's sites in the structure's order.", "The gradient at Pd is what is left of large parts that cancel. In our repeats of gradients over 0.3 × 10²¹ V/m² that passed our other checks, our DFT code's and VASP's sizes differed by over a quarter at 3 of 36 sites of Pd and 12 of 55 of Pt."], "caution": "Some of these results are doubtful; see the notes after them.", "structure": {"cell": {"a": 8.893, "b": 3.067, "c": 6.821, "beta": 112.51}, "sites": [["Rh", "2a", 0, 0, 0], ["Pd", "2c", 0, 0, 0.5], ["Al", "4i", 0.3398, 0, 0.1649], ["Al", "4i", 0.3384, 0, 0.6742]], "relaxed_in": "r²SCAN", "starting_structure": "a calculated one from the Alexandria database"}, "values": {"sites": {"Rh": {"Vzz_1e21_V_per_m2": 0.37, "asymmetry": 0.3}, "Pd": {"Vzz_1e21_V_per_m2": 3.59, "asymmetry": 0.91, "isotope": "105Pd", "quadrupole_coupling_size_MHz": 57.4, "highest_NQR_line_MHz": 15.4}, "Al1": {"Vzz_1e21_V_per_m2": -1.4, "asymmetry": 0.09, "Vzz_axis": "at 50° to its shortest bond (to Rh)", "isotope": "27Al", "quadrupole_coupling_size_MHz": 4.97, "highest_NQR_line_MHz": 1.49}, "Al2": {"Vzz_1e21_V_per_m2": -1.22, "asymmetry": 0.2, "Vzz_axis": "at 47° to its shortest bond (to Rh)", "isotope": "27Al", "quadrupole_coupling_size_MHz": 4.32, "highest_NQR_line_MHz": 1.29}}}, "ground_state": {"method": "r²SCAN", "program": "our DFT code", "energy_above_hull_meV_per_atom": 73, "magnetic_order": "none"}, "notes_on_the_results": {"notes": ["By Löwdin's projections, Al1's p orbital along the axis of Vzz holds 0.80 electrons, and the two across it 0.72 each on average; Al2's p orbital along the axis of Vzz holds 0.80 electrons, and the two across it 0.72 each on average. These counts move charge from anions to cations, so they compare only between sites with like neighbours, and to about 0.03 electron. In our tests an imbalance of under 0.2 electron followed the gradient poorly.", "At Rh and Pd, a coarser mesh of k-points may change the gradient by up to a quarter, or by 0.04 × 10²¹ V/m² where it is small.", "Where the asymmetry is near 1, Vzz's sign and axis say little."]}, "run_times": {"this_property": ["Our DFT code, r²SCAN single point with electric field gradients, 2 runs (6 atoms): 12 s (2,100 k-points) and 19 s (4,500 k-points) on 16 vCPUs (AMD EPYC).", "Our DFT code, r²SCAN single point (6 atoms, 972 k-points): 25 s on 4 vCPUs (AMD EPYC).", "Together these used 9.9 vCPU-minutes."]}}